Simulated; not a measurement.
{"formula": "Na2CaMoF8", "space_group": "Pmmm", "property": "band gap", "method": {"name": "HSE06, without phonons or spin–orbit coupling", "program": "dft", "known_error": "In our one test on a magnet of a 4d or 5d metal HSE06's gap was about 2 eV wider than the measured one, and in 44 magnetic insulators of 3d metals it missed by 0.7 eV on average."}, "notes": ["Excitations within a partly filled d shell can absorb light far below this gap.", "An atomic sphere holds only a third to three quarters of a 4d or 5d ion's spin.", "Coordinates of k are in the reciprocal axes of the conventional cell.", "The remaining notes are on the crystal's structure and ground state.", "The gap in r²SCAN+U may be too narrow, but a U on Mo or W can also open a gap in a crystal that is really a metal.", "r²SCAN+U can choose the wrong magnetic order, or give one to a crystal that really has none."], "caution": "The crystal's structure or ground state is in some doubt; see the notes after the results.", "structure": {"cell": {"a": 3.62, "b": 5.447, "c": 7.548}, "sites": [["Na", "2q", 0, 0, 0.2374], ["Ca", "1f", 0.5, 0.5, 0], ["Mo", "1h", 0.5, 0.5, 0.5], ["F", "2m", 0, 0.2529, 0], ["F", "2n", 0, 0.2901, 0.5], ["F", "4v", 0.5, 0.2759, 0.2852]], "relaxed_in": "r²SCAN+U (U = 2.7 eV on Mo)", "starting_structure": "a calculated one from the Alexandria database"}, "values": {"band_gap_eV": 3.29, "gap_type": "direct", "valence_top_at": "zone-boundary point k = (0.5, 0.5, 0)", "conduction_bottom_at": "zone-boundary point k = (0.5, 0.5, 0)", "least_direct_gap_eV": 3.29, "sizes_of_the_largest_moments_within_atomic_spheres_μB": {"Mo": 1.2}}, "ground_state": {"method": "r²SCAN+U", "program": "dft", "energy_above_hull_meV_per_atom": 40, "band_gap_eV": 3.04, "magnetic_order": "ferromagnetic", "kind_of_order_is_decided_in_this_method": false}, "notes_on_the_results": {"notes": ["Both edges belong to the majority spin.", "The remaining notes are on the crystal's structure and ground state.", "The magnetic order is undecided, since the lowest states are too close to rank with confidence.", "The gap depends on the order: in r²SCAN+U and on the same k-points, another state, with opposed spins and no net moment, has a gap that is 0.08 eV wider.", "A U works against bonds between atoms of Mo or W, and favours moments in their place. In this crystal, atoms of Mo or W have moments, and their polyhedra share edges or faces. Not all such neighbours really bond. But if these do, their moments, their couplings and the gap may be false, and a form with shorter bonds may be more stable."]}, "run_times": {"this_property": ["HSE06 single point, 2 runs (12 atoms, 32 k-points, spin-polarised): 14 to 23 s each on 16 vCPUs (Intel Xeon).", "PBEsol+U single point, 2 runs (12 atoms, 16 k-points, spin-polarised): 9 s each on 4 vCPUs (Intel Xeon).", "PBEsol+U search for the lowest filling of the orbitals (12 atoms, 16 k-points, spin-polarised, light settings): 19 s on 4 vCPUs (Intel Xeon).", "Together these used 12 vCPU-minutes."]}}